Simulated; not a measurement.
{"material": "amorphous Si₀.₇Ti₀.₃O₂ on SiGe₃", "family": "amorphous insulators on silicon, germanium and other cubic channels", "design": {"channel": "SiGe3", "host": "Si", "guest": "Ti", "share": 0.3, "nitrogen": 0}, "what": "one cell of amorphous Si₀.₇Ti₀.₃O₂", "formula": "Ti11O74Si26", "method": "Quenched from the melt with the learned potential PET-MAD, which also gave the vibrations, and relaxed with its cell in r²SCAN (our DFT code). The gap with vibrations is from one snapshot, so its difference from the gap at rest is noisy. A gap is at Γ. It passes over one filled level for every 20 anions, and up to as many empty ones that are spread over fewer than ten atoms. The optical permittivity is from r²SCAN in VASP.", "check_against_measurements": {"summary": "This method failed its check, against internal photoemission from one group on 12 channels and photoemission from seven groups on silicon. Between channels, a change in the insulator's conduction edge over the channel's valence edge was 0.68 eV off (root mean square), where 0.5 was allowed and predicting no change gives 0.70. A change of insulator was 0.69 eV off for electrons, against 0.64, and 0.87 for holes, against 0.92. Without silica, both were about twice as far off as predicting no change. Against internal photoemission, the conduction edges of insulators other than silica lay 0.5 eV too low on silicon, on average, and 0.5 eV too high on germanium. Barriers for holes were 0.7 eV too high on average, and Al₂O₃'s and HfO₂'s on silicon 0.9 to 2.3 eV too high. Nine of the alloy channels weren't compared, SiGe among them. The channel's gap, which the barrier for electrons subtracts, is unchecked, as are the density, the permittivity and the bonds.", "properties": {}}, "caveats": ["By our own rule, a cell is partly crystallised if its cations' strongest Bragg peak is over half a perfect crystal's. Glassy ones have 0.15 to 0.4 of it, and some lie between.", "The hybrid's gaps of these glasses can miss those of real films by about 2 eV either way. Silica's is 9.9 eV against a measured 8.9 (Afanas'ev and Stesmans, 2000)."], "quench_ps": 13.8, "partly_crystallised": false, "density_g_cm3": 2.403, "optical_permittivity_zz": 2.515, "gap_ev": {"r2scan": 4.092, "hse06": 5.416, "dielectric_dependent_pbe0": 7.755, "dielectric_dependent_pbe0_with_vibrations": 7.017}, "cations": {"Si": {"anions_around": 4.0, "median_bond_angstrom": 1.62}, "Ti": {"anions_around": 4.364, "median_bond_angstrom": 1.821}}, "largest_force_left_ev_angstrom": 0.032, "structure_from_learned_potential": {"lattice_angstrom": [[11.904, 0.0, 0.0], [0.0, 11.904, 0.0], [0.0, 0.0, 11.904]], "sites_fractional": [["O", 0.6369, 0.9219, 0.647], ["Si", 0.8188, 0.7268, 0.4661], ["O", 0.9339, 0.0151, 0.341], ["O", 0.2295, 0.9326, 0.2226], ["Si", 0.9226, 0.5571, 0.0369], ["O", 0.9881, 0.3458, 0.8506], ["Si", 0.2244, 0.3839, 0.567], ["O", 0.0382, 0.4893, 0.0116], ["O", 0.6885, 0.0041, 0.4436], ["Si", 0.1551, 0.0904, 0.7508], ["O", 0.5384, 0.1185, 0.2192], ["O", 0.4492, 0.3139, 0.3092], ["O", 0.6699, 0.1328, 0.631], ["Ti", 0.9868, 0.5343, 0.5483], ["O", 0.6945, 0.6304, 0.7431], ["O", 0.9606, 0.2497, 0.2556], ["O", 0.0999, 0.7599, 0.7793], ["Ti", 0.5452, 0.7426, 0.3993], ["Si", 0.1666, 0.1536, 0.5021], ["O", 0.909, 0.5232, 0.6842], ["O", 0.1864, 0.0825, 0.6173], ["Si", 0.52, 0.9064, 0.7151], ["Si", 0.7194, 0.4432, 0.1319], ["O", 0.9574, 0.6795, 0.0821], ["Ti", 0.6329, 0.9998, 0.2978], ["O", 0.4368, 0.6537, 0.0959], ["O", 0.0353, 0.1938, 0.5049], ["O", 0.7317, 0.1502, 0.2748], ["Si", 0.0504, 0.8727, 0.8372], ["Si", 0.0746, 0.2428, 0.1797], ["O", 0.714, 0.3422, 0.0399], ["O", 0.455, 0.7402, 0.5219], ["O", 0.0735, 0.6568, 0.5841], ["O", 0.4169, 0.2697, 0.095], ["O", 0.926, 0.3972, 0.4944], ["Ti", 0.5939, 0.2642, 0.2918], ["O", 0.7237, 0.3913, 0.8097], ["Ti", 0.8696, 0.1519, 0.3304], ["O", 0.8544, 0.8126, 0.3659], ["Si", 0.7104, 0.012, 0.5776], ["O", 0.8888, 0.6124, 0.4573], ["Si", 0.2117, 0.0625, 0.2551], ["Si", 0.5473, 0.0486, 0.9294], ["O", 0.525, 0.7819, 0.7678], ["O", 0.8443, 0.9989, 0.6029], ["O", 0.2, 0.3636, 0.9161], ["O", 0.8465, 0.4928, 0.1315], ["Ti", 0.4587, 0.4282, 0.6783], ["Si", 0.5646, 0.6474, 0.0508], ["O", 0.3443, 0.4898, 0.204], ["O", 0.3253, 0.1245, 0.2138], ["O", 0.5905, 0.3664, 0.6255], ["O", 0.712, 0.9356, 0.1873], ["Si", 0.9562, 0.8828, 0.3117], ["O", 0.447, 0.0577, 0.024], ["O", 0.0311, 0.1447, 0.7654], ["O", 0.2432, 0.2653, 0.4986], ["O", 0.9275, 0.8951, 0.7778], ["O", 0.835, 0.1913, 0.8691], ["O", 0.5966, 0.1728, 0.9062], ["O", 0.3504, 0.4385, 0.5738], ["O", 0.5004, 0.9964, 0.8142], ["O", 0.8837, 0.2678, 0.6664], ["Si", 0.1192, 0.7655, 0.6435], ["O", 0.8186, 0.8411, 0.015], ["O", 0.1828, 0.3136, 0.224], ["Si", 0.3849, 0.6189, 0.2169], ["Si", 0.4322, 0.1385, 0.131], ["Si", 0.6983, 0.8764, 0.0644], ["O", 0.0433, 0.8743, 0.5986], ["O", 0.4155, 0.924, 0.6295], ["O", 0.5411, 0.8812, 0.3285], ["O", 0.1285, 0.4601, 0.5172], ["O", 0.0461, 0.2738, 0.0508], ["O", 0.6233, 0.7655, 0.0815], ["Si", 0.5679, 0.6551, 0.786], ["Ti", 0.2195, 0.8192, 0.3199], ["Si", 0.2589, 0.3069, 0.806], ["Ti", 0.7112, 0.2745, 0.905], ["O", 0.305, 0.869, 0.4344], ["O", 0.5627, 0.6274, 0.9182], ["O", 0.4856, 0.6365, 0.3083], ["O", 0.1089, 0.1104, 0.1823], ["O", 0.2521, 0.7783, 0.6237], ["O", 0.824, 0.2142, 0.4717], ["O", 0.8496, 0.5678, 0.9228], ["O", 0.4837, 0.5687, 0.7238], ["O", 0.6418, 0.9645, 0.9788], ["O", 0.3882, 0.3468, 0.7891], ["Si", 0.9311, 0.273, 0.5373], ["Si", 0.0701, 0.3695, 0.9576], ["Si", 0.9434, 0.8125, 0.0605], ["Ti", 0.684, 0.2646, 0.5633], ["O", 0.1912, 0.0826, 0.389], ["O", 0.9622, 0.8768, 0.1769], ["O", 0.6072, 0.2427, 0.439], ["O", 0.1887, 0.3471, 0.6957], ["O", 0.6324, 0.5441, 0.1066], ["O", 0.2468, 0.1703, 0.8133], ["Si", 0.9131, 0.8873, 0.6415], ["Si", 0.9358, 0.2354, 0.79], ["O", 0.2784, 0.6951, 0.2538], ["O", 0.6782, 0.3836, 0.2479], ["Si", 0.3552, 0.8282, 0.5538], ["O", 0.0727, 0.829, 0.3579], ["Ti", 0.3371, 0.3409, 0.2105], ["Ti", 0.7994, 0.527, 0.7849], ["O", 0.8405, 0.7843, 0.5892], ["O", 0.6847, 0.7078, 0.4462], ["O", 0.0336, 0.8573, 0.9699], ["O", 0.1439, 0.9702, 0.8119]]}, "structure_after_r2scan": {"lattice_angstrom": [[11.81, 0.179, 0.178], [0.179, 12.025, 0.097], [0.178, 0.097, 11.881]], "sites_fractional": [["O", 0.6329, 0.9179, 0.6406], ["Si", 0.8265, 0.7262, 0.4747], ["O", 0.9363, 0.0169, 0.336], ["O", 0.2251, 0.9295, 0.2241], ["Si", 0.915, 0.559, 0.0318], ["O", 0.9811, 0.3471, 0.8476], ["Si", 0.2291, 0.383, 0.5548], ["O", 0.0324, 0.4908, 0.0022], ["O", 0.697, 0.0105, 0.4418], ["Si", 0.1529, 0.0923, 0.7481], ["O", 0.5435, 0.1205, 0.2179], ["O", 0.4438, 0.3088, 0.3066], ["O", 0.6721, 0.1266, 0.6321], ["Ti", 0.9979, 0.5337, 0.5492], ["O", 0.6846, 0.6276, 0.7379], ["O", 0.9627, 0.251, 0.2569], ["O", 0.1173, 0.7627, 0.7929], ["Ti", 0.5571, 0.7395, 0.402], ["Si", 0.1625, 0.1528, 0.4985], ["O", 0.9005, 0.5172, 0.6792], ["O", 0.1849, 0.0821, 0.614], ["Si", 0.5156, 0.9058, 0.7143], ["Si", 0.7115, 0.4447, 0.1328], ["O", 0.9516, 0.6769, 0.0793], ["Ti", 0.6361, 0.0006, 0.2984], ["O", 0.4361, 0.6712, 0.1044], ["O", 0.0276, 0.1877, 0.5038], ["O", 0.7352, 0.1543, 0.2724], ["Si", 0.057, 0.8742, 0.8433], ["Si", 0.0773, 0.246, 0.176], ["O", 0.7011, 0.3422, 0.0459], ["O", 0.4645, 0.7437, 0.5242], ["O", 0.0785, 0.6397, 0.6196], ["O", 0.4147, 0.2687, 0.0948], ["O", 0.9422, 0.3987, 0.4975], ["Ti", 0.5937, 0.2633, 0.2923], ["O", 0.7171, 0.3951, 0.8153], ["Ti", 0.8707, 0.1545, 0.3312], ["O", 0.8508, 0.8226, 0.3798], ["Si", 0.7129, 0.0069, 0.5768], ["O", 0.913, 0.622, 0.4552], ["Si", 0.2124, 0.0597, 0.2533], ["Si", 0.5476, 0.0516, 0.9235], ["O", 0.5167, 0.7818, 0.7672], ["O", 0.8467, 0.987, 0.6036], ["O", 0.1946, 0.3636, 0.9052], ["O", 0.8396, 0.4907, 0.1264], ["Ti", 0.4579, 0.4291, 0.6738], ["Si", 0.5618, 0.6546, 0.0485], ["O", 0.3553, 0.4964, 0.2049], ["O", 0.3313, 0.1126, 0.2174], ["O", 0.5947, 0.3667, 0.6268], ["O", 0.7084, 0.9377, 0.1805], ["Si", 0.9552, 0.8833, 0.317], ["O", 0.4503, 0.0599, 0.0246], ["O", 0.0274, 0.1478, 0.7645], ["O", 0.2364, 0.2636, 0.4891], ["O", 0.9328, 0.889, 0.7836], ["O", 0.8303, 0.1955, 0.875], ["O", 0.5913, 0.1759, 0.8985], ["O", 0.3584, 0.4275, 0.5623], ["O", 0.5001, 0.9975, 0.8117], ["O", 0.8767, 0.2685, 0.6672], ["Si", 0.1273, 0.7533, 0.6565], ["O", 0.8245, 0.8468, 0.0132], ["O", 0.1838, 0.3167, 0.2164], ["Si", 0.39, 0.624, 0.2252], ["Si", 0.435, 0.1386, 0.1323], ["Si", 0.6992, 0.8797, 0.0575], ["O", 0.0488, 0.8579, 0.6039], ["O", 0.4082, 0.9233, 0.6326], ["O", 0.5524, 0.8811, 0.3373], ["O", 0.1436, 0.4708, 0.5009], ["O", 0.0438, 0.278, 0.0486], ["O", 0.627, 0.7685, 0.0695], ["Si", 0.5564, 0.6533, 0.7843], ["Ti", 0.2195, 0.8215, 0.3287], ["Si", 0.2549, 0.3067, 0.7948], ["Ti", 0.7025, 0.2783, 0.909], ["O", 0.3065, 0.8732, 0.4382], ["O", 0.5511, 0.6279, 0.918], ["O", 0.4927, 0.6391, 0.3125], ["O", 0.1159, 0.1151, 0.1764], ["O", 0.259, 0.7627, 0.6209], ["O", 0.8196, 0.2294, 0.4693], ["O", 0.8419, 0.5743, 0.9195], ["O", 0.4734, 0.5684, 0.7244], ["O", 0.6466, 0.9687, 0.9697], ["O", 0.3857, 0.3434, 0.7802], ["Si", 0.9281, 0.2761, 0.5382], ["Si", 0.0642, 0.3708, 0.951], ["Si", 0.9453, 0.8104, 0.0636], ["Ti", 0.6766, 0.2569, 0.5603], ["O", 0.1867, 0.0807, 0.3865], ["O", 0.9603, 0.8652, 0.1836], ["O", 0.5963, 0.2344, 0.4404], ["O", 0.1867, 0.3499, 0.6843], ["O", 0.6259, 0.5486, 0.1065], ["O", 0.2439, 0.1718, 0.8045], ["Si", 0.9169, 0.8766, 0.648], ["Si", 0.9294, 0.2386, 0.7906], ["O", 0.2789, 0.6938, 0.2703], ["O", 0.6718, 0.3873, 0.2529], ["Si", 0.3577, 0.8275, 0.5553], ["O", 0.0706, 0.8291, 0.3678], ["Ti", 0.3379, 0.349, 0.2076], ["Ti", 0.793, 0.5276, 0.7838], ["O", 0.8441, 0.7751, 0.6009], ["O", 0.6949, 0.6972, 0.4541], ["O", 0.0403, 0.8586, 0.9772], ["O", 0.1437, 0.9742, 0.8128]]}, "run_times": ["r²SCAN and HSE06 on the channel's crystal in our DFT code (8 atoms): 227 s on 16 vCPUs (AMD EPYC).", "melt, quench and vibrations of the glass with PET-MAD, 6 runs (111 atoms): 951 to 2,157 s each on 4 vCPUs (AMD EPYC, Intel Xeon).", "r²SCAN relaxation of the glass in our DFT code, 6 runs (111 atoms): 108 to 285 s each on 16 vCPUs (AMD EPYC).", "levels of the glass in our DFT code, once with HSE06 and twice with dielectric-dependent PBE0, 6 runs (111 atoms): 272 to 908 s each on 16 vCPUs (AMD EPYC, Intel Xeon).", "melt and quench of the insulator on the channel with PET-MAD, 10 runs (236 atoms): 783 to 1,520 s each on 16 vCPUs (AMD EPYC, Intel Xeon).", "r²SCAN relaxation of the stack in our DFT code, 10 runs (236 atoms): 188 to 574 s each on 16 vCPUs (AMD EPYC, Intel Xeon)."]}